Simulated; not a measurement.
{"formula": "C12H10Cl2HgN2", "space_group": "P-1", "property": "band gap", "method": {"name": "HSE06, without phonons or spin–orbit coupling, but for the values that name the coupling", "program": "dft", "known_error": ""}, "notes": ["HSE06's band edges were sought on its k-mesh, at points where the ground state's bands lie at or near their edges, and where its own levels pointed to a narrower gap. So a place that symmetry doesn't fix is usually taken from those bands, and is only rough.", "The change that spin–orbit coupling makes to the gap is from HSE06 made self-consistent with it.", "Coordinates of k are in the reciprocal axes of the conventional cell."], "values": {"band_gap_eV": 2.91, "gap_type": "indirect, but nearly direct", "valence_top_at": "near k = (0.33, 0.2, −0.25)", "conduction_bottom_at": "zone-boundary point k = (0.5, −0.5, 0.5)", "least_direct_gap_eV": 2.93, "least_direct_gap_at": "near k = (0.5, −0.33, 0.3)", "band_gap_with_spin_orbit_eV": 2.91, "least_direct_gap_with_spin_orbit_eV": 2.93}, "structure": {"cell": {"a": 7.805, "b": 8.504, "c": 9.912, "alpha": 106.16, "beta": 102.5, "gamma": 99.5}, "sites": [["N", "2i", 0.1921, 0.234, 0.1122], ["N", "2i", 0.2925, 0.0145, 0.8946], ["H", "2i", 0.0624, 0.3748, 0.4157], ["H", "2i", 0.0938, 0.0921, 0.4304], ["H", "2i", 0.1279, 0.4571, 0.2067], ["H", "2i", 0.1829, 0.8992, 0.2294], ["H", "2i", 0.2545, 0.8417, 1.0057], ["H", "2i", 0.3137, 0.0822, 0.6595], ["H", "2i", 0.3502, 0.6977, 0.8624], ["H", "2i", 0.3601, 0.8915, 0.4368], ["H", "2i", 0.3963, 0.5137, 0.6447], ["H", "2i", 0.4033, 0.61, 0.4286], ["Hg", "2i", 0.2774, 0.3103, 0.9242], ["C", "2i", 0.1045, 0.2888, 0.3333], ["C", "2i", 0.1219, 0.1316, 0.3409], ["C", "2i", 0.1405, 0.3354, 0.2164], ["C", "2i", 0.1723, 0.025, 0.2305], ["C", "2i", 0.2073, 0.0806, 0.1175], ["C", "2i", 0.2553, 0.9678, 0.9992], ["C", "2i", 0.3289, 0.904, 0.7757], ["C", "2i", 0.3335, 0.9578, 0.6552], ["C", "2i", 0.3534, 0.7431, 0.7708], ["C", "2i", 0.3593, 0.8512, 0.531], ["C", "2i", 0.3809, 0.6385, 0.6469], ["C", "2i", 0.3839, 0.6919, 0.5266], ["Cl", "2i", 0.0729, 0.3206, 0.7045], ["Cl", "2i", 0.3971, 0.629, 0.12]], "relaxed_in": "r²SCAN+rVV10", "starting_structure": "a measured one from the Crystallography Open Database"}, "ground_state": {"method": "r²SCAN+rVV10", "program": "dft", "energy_above_hull_meV_per_atom": 258, "band_gap_eV": 2.24, "band_gap_with_spin_orbit_eV": 2.24, "magnetic_order": "none"}, "notes_on_the_results": {"notes": ["At their nearest, the two edges' k-points lie 0.29 Å⁻¹ apart.", "The remaining notes are on the crystal's structure and ground state.", "Its volume ends 7% smaller than in the measured structure from which it began. The calculation leaves out thermal and zero-point expansion."]}, "run_times": {"this_property": ["HSE06 single point with band energies (54 atoms, 18 k-points, bands at 8 k-points): 53 s on 32 vCPUs (Intel Xeon).", "HSE06 single point with band energies (54 atoms, 8 k-points, bands at 3 k-points): 24 s on 16 vCPUs (AMD EPYC).", "HSE06+SOC single point with band energies (54 atoms, 8 k-points, bands at 3 k-points): 4.0 min on 32 vCPUs (Intel Xeon).", "Together these used 2.7 vCPU-hours."]}}